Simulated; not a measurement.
{"series": "Knocking Ga, kicked with any ligands of its own, off a rearranged form of amorphous InGaZnO₄ with OH, along the normal, after a modification (OH replaced by F)", "what_changes": "the coverage, and with it the site", "about": "These values are gathered from the members' own records, and the series may have further members that aren't given here. A pair of members is compared in the methods that have both. The methods disagree on it if two put it in opposite orders, each by more than any stated margin, and it's otherwise too close to tell if one is within that margin. Signs are counted likewise. A percentage is null where the mean size is within the margin. Agreement between methods doesn't show that they're right.", "quantities": [{"quantity": "the least kick that takes it off, in eV", "methods_and_checks": ["Molecular dynamics in r²SCAN in VASP, on few k-points, with each threshold found to within 3%. Where surfaces are compared, each has one site, chosen for its few bonds to the host, and beside a foreign atom if any is. It needn't be the easiest site. A group's atoms all get the same velocity, and the threshold for a recoil of just one of them could be quite different. A sample was searched again in other functionals. Three thresholds in r²SCAN were checked against electron-beam damage. A threshold's largest part is the energy to free an atom, which was checked by 24 elements' cohesive energies, without zero-point or spin–orbit terms. In r²SCAN those are a mean of 0.36 eV (6%) off, and the differences between elements 0.51 eV (25%), of which 94% have the right sign. The three thresholds meet the marks that were set beforehand, and those differences miss theirs, of 20%. Neither check has a surface of this sort, so it's unchecked."], "members": [{"member": "none: Ga(OH) from atom 85, with 3 bonds to O", "note": "GaO(OH) leaves. Its own record lists doubts.", "r²SCAN": 16.2}, {"member": "1 in the cell, or 0.9 per nm²: GaF from atom 85, with 3 bonds to O", "note": "GaFO leaves. Its own record lists doubts.", "r²SCAN": 18.4}]}, {"quantity": "the frozen removal energy, in eV", "methods_and_checks": ["In VASP, on few k-points. The energy to take the kicked atoms far away with every atom frozen, theirs and the slab's, as single points on the r²SCAN structure. The slab and the free atoms are each neutral, and each the lowest that a few starting spins led to. The other methods start from r²SCAN's electronic states, and only rVV10 has long-range dispersion. Nothing relaxes, so it's more than a desorption energy. It can't be measured."], "members": [{"member": "none: Ga(OH) from atom 85, with 3 bonds to O", "note": "Its own record lists doubts.", "r²SCAN": 8.78, "r²SCAN+rVV10": 9.08, "PBEsol": 8.54, "RPBE": 7.11, "HSE06": 8.88}, {"member": "1 in the cell, or 0.9 per nm²: GaF from atom 85, with 3 bonds to O", "note": "Its own record lists doubts.", "r²SCAN": 8.57, "r²SCAN+rVV10": 8.84, "PBEsol": 8.32, "RPBE": 6.91, "HSE06": 8.68}], "agreement": {"margin": 0.1, "all methods": {"on_each_member's_sign": {"agree": 2, "disagree": 0}, "on_each_pair's_order": {"agree": 1, "disagree": 0}}, "r²SCAN+rVV10 against r²SCAN": {"on_each_member's_sign": {"agree": 2, "disagree": 0}, "on_each_pair's_order": {"agree": 1, "disagree": 0}, "mean_difference": 0.285, "mean_absolute_difference_as_percent_of_the_mean_size": 3.3, "mean_absolute_difference_in_changes_between_members_as_percent_of_their_mean_size": 14.3}, "PBEsol against r²SCAN": {"on_each_member's_sign": {"agree": 2, "disagree": 0}, "on_each_pair's_order": {"agree": 1, "disagree": 0}, "mean_difference": -0.245, "mean_absolute_difference_as_percent_of_the_mean_size": 2.8, "mean_absolute_difference_in_changes_between_members_as_percent_of_their_mean_size": 4.8}, "RPBE against r²SCAN": {"on_each_member's_sign": {"agree": 2, "disagree": 0}, "on_each_pair's_order": {"agree": 1, "disagree": 0}, "mean_difference": -1.66, "mean_absolute_difference_as_percent_of_the_mean_size": 19.2, "mean_absolute_difference_in_changes_between_members_as_percent_of_their_mean_size": 4.8}, "HSE06 against r²SCAN": {"on_each_member's_sign": {"agree": 2, "disagree": 0}, "on_each_pair's_order": {"agree": 1, "disagree": 0}, "mean_difference": 0.105, "mean_absolute_difference_as_percent_of_the_mean_size": 1.2, "mean_absolute_difference_in_changes_between_members_as_percent_of_their_mean_size": 4.8}}}]}